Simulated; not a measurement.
{"formula": "Pd3Si0.75P0.25", "space_group": "Pnma", "property": "random alloy", "of": {"alloy": "Pd3Si1-xPx", "x": 0.25}, "method": {"name": "r²SCAN on a special quasirandom cell of 64 atoms, at 0 K and without the entropy of mixing", "program": "The DFT code, and icet 4.0 for the arrangement", "known_error": "We have no test on such alloys, and in our tests on eight alloys of two metals, the mixing energy missed the measured or fitted one by 17 meV per atom on average, and by 48 in Cu–Au."}, "notes": ["Neither end member was found to have moments, and the cell was calculated without spin.", "The cell holds only 4 P atoms, so it is a rough stand-in for a random alloy.", "The distances are means over each shared site's 8 nearest atoms."], "values": {"mixing_energy_meV_per_atom": -0.9, "interaction_parameter_eV_per_shared_site": -0.02, "formation_energy_eV_per_atom": -0.584, "density_g_per_cm3": 9.93, "volume_Å3_per_atom": 14.56, "volume_above_vegards_law_percent": 0.1, "mean_nearest_neighbour_distances_Å": {"Pd–Si": 2.44, "Pd–P": 2.42}}, "structure": {"cell": {"a": 5.891, "b": 7.527, "c": 5.253}, "sites": [["Pd", "4c", 0.0101, 0.25, 0.1066], ["Pd", "8d", 0.1758, 0.0562, 0.6713], [{"Si": 0.75, "P": 0.25}, "4c", 0.3881, 0.25, 0.9659]], "relaxed_in": "r²SCAN", "starting_structure": "one between the relaxed Pd3Si and Pd3P, both begun in the structure of Pd3Si, which is a calculated one from the Materials Project"}, "ground_state": {"method": "r²SCAN", "program": "dft", "energy_above_hull_meV_per_atom": 0}, "notes_on_the_results": {"notes": ["The mixing energy takes the end members on the cell's own k-points, and would be −0.9 meV per atom with them on their usual meshes. In our tests on small cells of metals, the k-points left errors of up to 4 meV per atom in the mixing energy.", "The structure is the supercell's average, in Pd3Si's symmetry, and the atoms lie up to 0.07 Å from its sites. A learned potential took the relaxation's first steps, and DFT finished it.", "The formation energy is relative to fcc Pd (ferromagnetic in r²SCAN, unlike the real metal; the moments lower that metal by about 10 meV per Pd atom), black P (measured enthalpies usually start from red P or else from white P, which lies higher) and diamond Si."]}, "run_times": {"this_property": ["r²SCAN single point, 3 runs (16 atoms): from 14 s (144 k-points, light settings) to 21 s (54 k-points, spin-polarised) on 4 vCPUs (AMD EPYC), summing to 54 s.", "r²SCAN single point, 3 runs (16 atoms): from 10 s to 10 s (both of those: 144 k-points, spin-polarised, light settings) on 16 vCPUs (AMD EPYC), summing to 30 s.", "r²SCAN relaxation, 3 runs (16 atoms): from 7 s (180 k-points, 2 steps) to 17 s (180 k-points, 7 steps) on 16 vCPUs (AMD EPYC), summing to 33 s.", "r²SCAN single point with band energies (16 atoms, 200 k-points, bands at 180 k-points): 17 s on 16 vCPUs (Intel Xeon).", "The learned potential PET-MAD, first guess at the structure, which DFT may not use (16 atoms): 10 s on 4 vCPUs (AMD EPYC).", "r²SCAN single point, 3 runs (16 atoms): from 23 s (144 k-points, light settings) to 37 s (54 k-points, spin-polarised) on 4 vCPUs (Intel Xeon), summing to 96 s.", "r²SCAN single point, 6 runs: from 8 s (16 atoms, 420 k-points) to 7.4 min (64 atoms, 120 k-points) on 16 vCPUs, summing to 9.2 min.", "r²SCAN relaxation, 4 runs: from 14 s (16 atoms, 72 k-points, 6 steps) to 7.8 min (64 atoms, 60 k-points, 7 steps) on 16 vCPUs (Intel Xeon), summing to 9.1 min.", "r²SCAN single point with band energies (16 atoms, 200 k-points, bands at 180 k-points): 25 s on 16 vCPUs (Intel Xeon).", "The learned potential PET-MAD, relaxations of the shaken end members, with the choice of their supercell (64 atoms): 56 s on 4 vCPUs (AMD EPYC).", "icet and the learned potential PET-MAD, search for a special quasirandom structure, and its relaxation to start DFT from (64 atoms): 56 s on 4 vCPUs (AMD EPYC).", "Together these used 5.6 vCPU-hours.", "Its runs, timed or not, include those on its pure end members."]}}